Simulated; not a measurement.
{"formula": "Y3GaO6", "space_group": "Cmc2_1", "property": "elastic stiffness", "method": {"name": "r²SCAN, from the stresses under strains of about 1% with the atoms relaxed, at 0 K", "program": "dft", "known_error": "In our tests of r²SCAN on semiconductors and insulators without moments, the bulk modulus was typically 6% from the measured one (167 crystals), and the shear modulus 4%, mostly too high (57)."}, "notes": ["The constants are the independent ones, in Voigt's notation, with x along a and y in the plane of a and b.", "The first three moduli are a polycrystal's, as Hill's means of Reuss's and Voigt's bounds, and they give the sound speeds and the Debye temperature. The hydrostatic bulk modulus is a single crystal's, in the limit of zero pressure. The minimum conductivity is Cahill's estimate of what vibrations alone would carry in the same solid fully disordered, at high temperature, and isn't the crystal's.", "An elastically stable crystal can still have unstable vibrations.", "The remaining notes are on the crystal's structure and ground state.", "The gap in r²SCAN is typically 20 to 30% too narrow, by our tests."], "structure": {"cell": {"a": 8.845, "b": 11.095, "c": 5.403}, "sites": [["Y", "4a", 0, 0.1023, 0], ["Y", "8b", 0.1933, 0.3946, 0.0467], ["Ga", "4a", 0, 0.3068, 0.5786], ["O", "4a", 0, 0.2849, 0.2421], ["O", "4a", 0, 0.4601, 0.7219], ["O", "8b", 0.1575, 0.2361, 0.7565], ["O", "8b", 0.1604, 0.0167, 0.2742]], "relaxed_in": "r²SCAN", "starting_structure": "a calculated one from the Materials Project"}, "values": {"bulk_modulus_GPa": 150, "shear_modulus_GPa": 68.2, "young_modulus_GPa": 178, "poisson_ratio": 0.3, "elastically_stable": true, "elastic_constants_GPa": {"C11": 267, "C12": 80.1, "C13": 92.4, "C22": 251, "C23": 91.8, "C33": 314, "C44": 60.8, "C55": 54.0, "C66": 50.3}, "density_g_per_cm3": 5.42, "hydrostatic_bulk_modulus_GPa": 149, "bulk_modulus_bounds_GPa": [149, 151], "shear_modulus_bounds_GPa": [65.6, 70.8], "universal_anisotropy_index": 0.41, "bulk_over_shear_modulus": 2.2, "young_moduli_along_x_y_z_GPa": [227, 212, 263], "linear_compressibilities_along_x_y_z_per_TPa": [2.37, 2.6, 1.73], "longitudinal_sound_speed_km_per_s": 6.67, "transverse_sound_speed_km_per_s": 3.55, "mean_sound_speed_km_per_s": 3.96, "debye_temperature_K": 499, "minimum_lattice_thermal_conductivity_W_per_m_K": 1.4}, "ground_state": {"method": "r²SCAN", "program": "dft", "energy_above_hull_meV_per_atom": 1, "magnetic_order": "none"}, "run_times": {"this_property": ["r²SCAN relaxation in a fixed cell for the elastic constants, 7 runs (20 atoms, 80 k-points): from 24 s (3 steps) to 82 s (6 steps) on 16 vCPUs (AMD EPYC), summing to 5.1 min."]}}